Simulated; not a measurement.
{"title": "First ligand exchange, on hydroxylated α-Al₂O₃(0001), with 15.3 bridging OH per nm²: Ge(OEt)₄ binds at O–H and loses OEt as EtOH", "sort": "first ligand exchange", "process": "Steps of this sort occur in a precursor's half-cycle of atomic layer deposition. These molecules and this surface are one of many combinations that were calculated for comparison, and need not be a working process.", "equation": "O–H* + Ge(OEt)₄ → O–Ge(OEt)₃* + EtOH", "notation": "A star marks what is bound to the surface. OEt is ethoxo.", "surface": "hydroxylated α-Al₂O₃(0001), with 15.3 bridging OH per nm²", "molecules": ["Ge(OEt)₄, tetraethoxygermane", "EtOH, ethanol"], "series": [{"series": "on several surfaces: Ge(OEt)₄ binds at X–H and loses OEt as EtOH", "what_changes": "the surface", "here": "hydroxylated α-Al₂O₃(0001), with 15.3 bridging OH per nm²"}, {"series": "on hydroxylated α-Al₂O₃(0001), with 15.3 bridging OH per nm²: M(OEt)₄ binds at O–H and loses OEt as EtOH", "what_changes": "the central atom M", "here": "Ge"}, {"series": "on hydroxylated α-Al₂O₃(0001), with 15.3 bridging OH per nm²: GeL₄ binds at O–H and loses L as HL", "what_changes": "the ligand L", "here": "OEt"}], "method": {"slab": "The slab was cut from the bulk crystal, with 4 Al–O₃–Al layers, of which the lowest is held. Each outer Al was replaced by three H. Its back is bare and relaxed. The cell has r²SCAN+rVV10's own lattice constants. For this record DFT relaxed all but the 35 held atoms of the slab's 154 (Al₄₉H₂₁O₈₄), in a periodic cell of 12.58 by 12.58 Å at 120° (1.37 nm²) that is 27.5 Å high. Any DFT that went into making the slab beforehand, as for its lattice constants, was done in our DFT code, another plane-wave PAW code.", "dft": "Plane-wave PAW DFT in VASP 6.6.1, with a cutoff of 500 eV, the Γ point alone, Gaussian smearing of 0.01 eV and a dipole correction. Each gas is one molecule in a box, at the same cutoff. The PAW datasets are VASP's Al, C_GW_new, Ge_d, H_GW and O_GW_new, whose projectors are applied in real space on slabs. Structures were converged on r²SCAN+rVV10's own forces, to 0.03 eV/Å unless a doubt says otherwise, by our optimiser, in which a learned potential only chooses the next point. Each energy is then a single point from a fresh start, with its total moment held at a whole number. Where a closed shell on a slab had orbitals that polarise easily, or a narrow gap, a start with opposed moments was tried too, and a triplet if that won, if the gap was narrow or, in r²SCAN+rVV10, if one atom had filled and empty levels close together. A molecule with a small gap was tried at other total moments. Other methods began from r²SCAN+rVV10's moments, and on a slab kept an open shell's total. The lowest state is given, and that search can miss a lower one. The values in HSE06-D3(BJ), rev-vdW-DF2 and RPBE are such single points on r²SCAN+rVV10's structures, and not those methods' own minima or saddles. RPBE has no dispersion term, so can put a state that dispersion binds, as it does a large adsorbed molecule, far too high. Short launches in RPBE start each run, seed its spins, and print the charges of r²SCAN+rVV10's orbitals, which they then hold still. Their energies and forces, of which VASP can warn, aren't used.", "search": "Paths were searched with the potential PET-MAD (PET-MAD-S 1.6, learned from r²SCAN without spin), with D3(BJ) added. From 18 choices of reacting atoms it relaxed 270 poses with the bonds half made, tried to climb from 44 of them to saddles, and drove the bonds from 20 other starts, and found 26 paths, repeats included. The choices were of these sorts: at an OH bonded to two Al, with that group's own hydrogen; at an OH bonded to two Al, with the proton of a neighbour, an OH bonded to two Al. A second learned potential made 192 further searches for saddles and relaxed 200 poses of the adsorbed gas. 6 of the lowest paths were then tried in DFT. The record gives one that runs downhill from the gas if there is one, and otherwise the lowest, preferring those without side reactions. Each saddle has a negative curvature in DFT, and was followed down on both sides. A lower path, or another reaction altogether, may exist. Any barrier between the gas and the path's start wasn't searched for in DFT.", "zero_point_terms": "They are harmonic, from the vibrations of 16 atoms at and around the reacting bonds, with all the others held. Each is for r²SCAN+rVV10's own states, and needn't suit a method whose value is between others. None is given for a value whose free molecule isn't wholly among those atoms. DFT's are from central differences of 0.03 Å, which soften the turning of an X–H, so that a free H₂'s or HF's reads up to about 200i cm⁻¹. "}, "known_errors": ["This sort of step missed our check against measurements. Against 4 measured apparent activation energies, of silanes with silica's OH and of water with Al–CH₃, with zero-point terms added, r²SCAN+rVV10 was off by 0.27 eV on average (31% of their mean size), and too low in 2. On the same structures the error was 0.26 eV (30%) in HSE06-D3(BJ), 0.28 eV (33%) in rev-vdW-DF2, 0.48 eV (56%) in RPBE. Of 5 differences over 0.3 eV between those cases, r²SCAN+rVV10 had the right sign in 3, and was off by 0.45 eV (55%) on average. One reference was measured in supercritical CO₂, and one is our slope through two measured rates. No barrier of a metal precursor, or on a nitride, was checked. As a rough test of energies, one molecule's ligand exchanges in r²SCAN+rVV10 released this share of a whole cycle's measured heat, which includes the film's condensation: 72% for Al₂O₃. These checks, and any counts of repeated searches, are from calculations in our DFT code, another code. On our DFT code's structures for 81 cases, VASP's barriers and energies differed from that code's by a mean 0.016 eV in r²SCAN+rVV10 (1.4% of their mean size), by 0.009 eV or less in HSE06-D3(BJ) and RPBE (under 1%), and by 0.031 eV in rev-vdW-DF2 (3%). In the 38 quickest of 64 cases that were repeated whole, r²SCAN+rVV10's values differed by a median 0.013 eV (1%). But three of those searches ended with another path or site, and had values up to fourfold, or 1.5 eV, apart.", "In 97 random steps of this kind, searched with one potential, a second search with twice the tries found a path more than 0.1 eV lower, or one with no barrier, in 16, where barriers averaged 0.9 eV. Three slower ones hadn't ended, and neither search can find a mechanism that wasn't among its routes.", "In our DFT code, a finer k-mesh moved barriers and reaction energies by under 0.01 eV on average (under 1%), and by 0.17 eV at most.", "Energies are electronic ones, extrapolated to no smearing, with no zero-point, thermal or entropy terms and no spin–orbit coupling. They hold for this slab and coverage, and the slab's size wasn't varied for this case."], "reacting_bonds": {"site_and_mechanism": "at an OH bonded to two Al, with the proton of a neighbour, an OH bonded to two Al", "bonds_to_form": ["H144–O158", "Ge155–O128"], "bonds_to_break": ["O124–H144", "Ge155–O158"], "pairs_that_the_search_drew_together": ["H151–O124"], "bonds_free_to_break_or_stay": ["O128–H151"]}, "outcome": "Two saddles were found on the path. The path's largest rise is from the path's end to the products apart.", "values": [{"quantity": "barrier", "definition": "The energy of saddle 1 less that of the path's start. It's the path's largest rise from a minimum to a later saddle.", "eV": {"r²SCAN+rVV10": 0.35, "HSE06-D3(BJ)": 0.39, "rev-vdW-DF2": 0.28, "RPBE": 0.38}, "agreement": "The slab's 3 methods with dispersion span 0.11 eV, or 31% of r²SCAN+rVV10's value.", "zero_point_term_to_add_eV": {"r²SCAN+rVV10": -0.11}}, {"quantity": "saddle's energy from the gas", "definition": "The energy of saddle 1 less that of the reactants apart. It's negative where the saddle lies below the gas's level.", "eV": {"r²SCAN+rVV10": -0.96, "HSE06-D3(BJ)": -0.9, "rev-vdW-DF2": -0.89, "RPBE": 1.39}, "agreement": "The slab's 3 methods with dispersion agree on the sign, and span 0.07 eV, or 7% of r²SCAN+rVV10's value. RPBE, without dispersion, has the opposite sign to r²SCAN+rVV10."}, {"quantity": "reverse barrier", "definition": "The energy of saddle 1 less that of the path's end. It's the largest such rise on the way back from the path's end.", "eV": {"r²SCAN+rVV10": 0.66, "HSE06-D3(BJ)": 0.83, "rev-vdW-DF2": 0.58, "RPBE": 0.96}, "agreement": "The slab's 3 methods with dispersion span 0.25 eV, or 38% of r²SCAN+rVV10's value.", "zero_point_term_to_add_eV": {"r²SCAN+rVV10": -0.13}}, {"quantity": "largest rise", "definition": "Each method's own largest rise from one state to a later one, between the reactants and the products, among the states that it calculated. In r²SCAN+rVV10 it's from the path's end to the products apart.", "eV": {"r²SCAN+rVV10": 0.87, "HSE06-D3(BJ)": 0.82, "rev-vdW-DF2": 0.8, "RPBE": 1.39}, "agreement": "The slab's 3 methods with dispersion span 0.07 eV, or 8% of r²SCAN+rVV10's value."}, {"quantity": "adsorption energy", "definition": "The energy of the path's start less that of the reactants apart. It's negative where the gas binds. In that state O128–Ge155 formed already, though none of the step's bonds has parted. Only places near the reacting sites were searched.", "eV": {"r²SCAN+rVV10": -1.31, "HSE06-D3(BJ)": -1.29, "rev-vdW-DF2": -1.17, "RPBE": 1.01}, "agreement": "The slab's 3 methods with dispersion agree on the sign, and span 0.14 eV, or 11% of r²SCAN+rVV10's value. RPBE, without dispersion, has the opposite sign to r²SCAN+rVV10."}, {"quantity": "reaction energy", "definition": "The energy of the products apart less that of the reactants apart. It's negative where the step releases energy. The surface after was relaxed from this path's end, and may not be in its lowest form.", "eV": {"r²SCAN+rVV10": -0.75, "HSE06-D3(BJ)": -0.92, "rev-vdW-DF2": -0.67, "RPBE": 0.41}, "agreement": "The slab's 3 methods with dispersion agree on the sign, and span 0.25 eV, or 33% of r²SCAN+rVV10's value. RPBE, without dispersion, has the opposite sign to r²SCAN+rVV10."}, {"quantity": "reaction energy to the lowest product found", "definition": "The same equation's energy, to the lowest product of a separate search over sites and conformers, which a learned potential proposed and DFT relaxed. No path to that product was calculated. This case's series take this value. Its route or site, before it relaxed: at an OH bonded to two Al, with that group's own hydrogen. In it O114 is bonded to Ge155, Al110 and Al100; Ge155 is bonded to O114, O174, O166 and O182.", "eV": {"r²SCAN+rVV10": -1.02, "HSE06-D3(BJ)": -1.17, "rev-vdW-DF2": -0.92, "RPBE": 0.27}, "agreement": "The slab's 3 methods with dispersion agree on the sign, and span 0.25 eV, or 25% of r²SCAN+rVV10's value. RPBE, without dispersion, has the opposite sign to r²SCAN+rVV10."}, {"quantity": "reaction energy before anything leaves", "definition": "The energy of the path's end less that of the reactants apart.", "eV": {"r²SCAN+rVV10": -1.62, "HSE06-D3(BJ)": -1.74, "rev-vdW-DF2": -1.47, "RPBE": 0.43}, "agreement": "The slab's 3 methods with dispersion agree on the sign, and span 0.27 eV, or 17% of r²SCAN+rVV10's value. RPBE, without dispersion, has the opposite sign to r²SCAN+rVV10."}, {"quantity": "desorption energy of what leaves", "definition": "The energy of the products apart less that of the path's end. It includes the surface's relaxation afterwards, and no barrier to it was searched for.", "eV": {"r²SCAN+rVV10": 0.87, "HSE06-D3(BJ)": 0.82, "rev-vdW-DF2": 0.8, "RPBE": -0.02}, "agreement": "The slab's 3 methods with dispersion agree on the sign, and span 0.07 eV, or 8% of r²SCAN+rVV10's value."}], "rate_constants": {"about": "log₁₀ of rates in s⁻¹ over one saddle at one site, by harmonic transition-state theory. Each takes its method's energies, and r²SCAN+rVV10's quantum vibrations of the atoms that the zero-point terms cover, with those under 50 cm⁻¹ raised to that. The spread is that of the methods with dispersion. It isn't the whole error, since tunnelling, other paths, anharmonic motion and the other atoms' entropy are left out. None is given where a barrier is too low for the theory, or from a molecule that the method binds by under 3kT. They haven't been checked against measurements, and aren't rates of growth or etching.", "tables": [{"of": "From the path's start over saddle 1. The molecule can desorb instead, so this doesn't rank gases by how readily they react. The products lie above this saddle, so the whole step can be far slower.", "rates": [{"celsius": 100, "log10_per_second": {"r²SCAN+rVV10": 9.3, "HSE06-D3(BJ)": 8.8, "rev-vdW-DF2": 10.3, "RPBE": null}, "spread_in_decades": 1.5}, {"celsius": 200, "log10_per_second": {"r²SCAN+rVV10": 10.0, "HSE06-D3(BJ)": 9.6, "rev-vdW-DF2": 10.8, "RPBE": null}, "spread_in_decades": 1.2}, {"celsius": 300, "log10_per_second": {"r²SCAN+rVV10": 10.5, "HSE06-D3(BJ)": 10.1, "rev-vdW-DF2": 11.1, "RPBE": null}, "spread_in_decades": 1.0}, {"celsius": 400, "log10_per_second": {"r²SCAN+rVV10": 10.8, "HSE06-D3(BJ)": 10.5, "rev-vdW-DF2": 11.4, "RPBE": null}, "spread_in_decades": 0.9}]}, {"of": "Backwards from the path's end over saddle 1. The molecule can desorb instead, so this doesn't rank gases by how readily they react.", "rates": [{"celsius": 100, "log10_per_second": {"r²SCAN+rVV10": 5.4, "HSE06-D3(BJ)": 3.1, "rev-vdW-DF2": 6.5, "RPBE": null}, "spread_in_decades": 3.4}, {"celsius": 200, "log10_per_second": {"r²SCAN+rVV10": 7.0, "HSE06-D3(BJ)": 5.1, "rev-vdW-DF2": 7.8, "RPBE": null}, "spread_in_decades": 2.7}, {"celsius": 300, "log10_per_second": {"r²SCAN+rVV10": 8.0, "HSE06-D3(BJ)": 6.4, "rev-vdW-DF2": 8.7, "RPBE": null}, "spread_in_decades": 2.3}, {"celsius": 400, "log10_per_second": {"r²SCAN+rVV10": 8.7, "HSE06-D3(BJ)": 7.4, "rev-vdW-DF2": 9.3, "RPBE": null}, "spread_in_decades": 1.9}]}]}, "notes": ["O124–H144 parted between intermediate 1 and intermediate 2, along a rough scan that rose by 0.01 eV at most and stayed below the highest saddle.", "Where two minima follow each other on the path, the saddle between them wasn't located. They can differ in conformation or in bonding.", "HSE06-D3(BJ)'s exact exchange is on VASP's coarser grid (PRECFOCK = Fast). "], "states": {"about": "All of these are r²SCAN+rVV10's, unless a key names another method. An atom's number is its place in the cell, and a bonded neighbour is any atom within about 1.3 times the sum of the covalent radii, which at a saddle can be a mere contact. Energies count from the surface before the step, with any arriving gas far away. An imaginary wavenumber is from DFT's curvature along a direction that the optimiser's model gave, so its size is roughly a lower limit. Stiff vibrations are the harmonic ones above 1300 cm⁻¹, of the atoms around the reacting bonds alone. A slab's gap and edges are those of the whole thin slab at its k-points, surface states and underside included, so they aren't the material's own. Where a molecule has no bound empty level, its LUMO is a state of its box. The dipole is the whole cell's, and is positive where its positive end is on top. Bader's charges are from VASP's smooth valence density, in basins that critic2 found, and in tests lay up to 0.23 e from those of our DFT code (about 6% of Si's, and 10% of H's). ", "in_order": [{"state": "the surface before the step", "is": "a minimum", "lengths_Å": {"O124–H144": 0.96, "H151–O124": 2.08, "O128–H151": 0.97}, "stiff_vibrations_per_cm": [3584, 3868], "bonded_neighbours_Å": {"O124": "H144 0.96, Al110 1.82, Al103 1.93", "O128": "H151 0.97, Al109 1.82, Al100 1.92", "H144": "O124 0.96", "H151": "O128 0.97"}, "bader_charges_e": {"O124": -1.47, "O128": -1.52, "H144": 0.64, "H151": 0.68}, "gap_eV": {"r²SCAN+rVV10": 4.97, "HSE06-D3(BJ)": 5.6}, "band_edges_from_the_vacuum_eV": {"r²SCAN+rVV10": {"highest_filled": -5.56, "lowest_empty": -0.6}, "HSE06-D3(BJ)": {"highest_filled": -6.36, "lowest_empty": -0.76}}, "dipole_e_Å": 0.85}, {"state": "the arriving gas", "is": "a molecule of GeC₈H₂₀O₄", "lengths_Å": {"Ge155–O158": 1.76}, "stiff_vibrations_per_cm": [1379, 1497, 3015, 3060], "bonded_neighbours_Å": {"Ge155": "O174 1.76, O166 1.76, O182 1.76, O158 1.76", "O158": "C157 1.43, Ge155 1.76"}, "bader_charges_e": {"Ge155": 2.42, "O158": -1.18}, "homo_lumo_gap_eV": {"r²SCAN+rVV10": 6.22, "HSE06-D3(BJ)": 7.09}}, {"state": "the path's start", "is": "a minimum", "energy_eV": -1.31, "lengths_Å": {"H144–O158": 2.39, "Ge155–O128": 1.9, "O124–H144": 0.96, "Ge155–O158": 1.8, "H151–O124": 2.13, "O128–H151": 1.0}, "stiff_vibrations_per_cm": [1337, 1372, 1508, 2988, 3030, 3132, 3837], "bonded_neighbours_Å": {"O124": "H144 0.96, Al110 1.81, Al103 1.91", "O128": "H151 1.00, Ge155 1.90, Al109 1.95, Al100 2.39", "H144": "O124 0.96", "H151": "O128 1.00", "Ge155": "O174 1.80, O158 1.80, O182 1.87, O166 1.87, O128 1.90", "O158": "C157 1.43, Ge155 1.80"}, "bader_charges_e": {"O124": -1.49, "O128": -1.43, "H144": 0.66, "H151": 0.7, "Ge155": 2.47, "O158": -1.19, "sum over the atoms from the gas": -0.1}, "gap_eV": {"r²SCAN+rVV10": 5.05, "HSE06-D3(BJ)": 5.78}, "dipole_e_Å": 0.67, "other_bonds_since_the_reactants": "Al100–O128 parted"}, {"state": "saddle 1", "is": "a saddle", "energy_eV": -0.96, "lengths_Å": {"H144–O158": 1.97, "Ge155–O128": 1.85, "O124–H144": 0.98, "Ge155–O158": 1.83, "H151–O124": 1.22, "O128–H151": 1.28}, "angles_deg": {"O124–H144–O158": 139, "Ge155–O158–H144": 101, "O158–Ge155–O128": 107, "H151–O128–Ge155": 101}, "imaginary_wavenumber_per_cm": 899, "stiff_vibrations_per_cm": [1306, 1372, 1503, 1701, 2991, 3034, 3575], "bonded_neighbours_Å": {"O124": "H144 0.98, H151 1.22, Al110 1.89, Al103 2.14", "O128": "Ge155 1.85, Al109 1.94, Al100 2.23", "H144": "O124 0.98", "H151": "O124 1.22", "Ge155": "O174 1.81, O158 1.83, O128 1.85, O166 1.88, O182 1.88", "O158": "C157 1.43, Ge155 1.83"}, "bader_charges_e": {"O124": -1.44, "O128": -1.42, "H144": 0.68, "H151": 0.65, "Ge155": 2.47, "O158": -1.2}, "gap_eV": {"r²SCAN+rVV10": 5.08, "HSE06-D3(BJ)": 5.82}, "dipole_e_Å": 0.65}, {"state": "intermediate 1", "is": "a minimum", "energy_eV": -1.26, "lengths_Å": {"H144–O158": 1.45, "Ge155–O128": 1.78, "O124–H144": 1.06, "Ge155–O158": 1.91, "H151–O124": 1.0, "O128–H151": 2.22}}, {"state": "intermediate 2", "is": "a minimum", "energy_eV": -1.32, "lengths_Å": {"H144–O158": 1.04, "Ge155–O128": 1.76, "O124–H144": 1.46, "Ge155–O158": 2.12, "H151–O124": 0.98, "O128–H151": 2.24}, "stiff_vibrations_per_cm": [1319, 1373, 1486, 1553, 2423, 3025, 3092, 3447], "bonded_neighbours_Å": {"O124": "H151 0.98, Al110 1.85, Al103 1.96", "O128": "Ge155 1.76, Al109 1.85, Al100 2.05", "H144": "O158 1.04", "H151": "O124 0.98", "Ge155": "O128 1.76, O174 1.81, O166 1.83, O182 1.84, O158 2.12", "O158": "H144 1.04, C157 1.44, Ge155 2.12"}, "bader_charges_e": {"O124": -1.48, "O128": -1.44, "H144": 0.68, "H151": 0.68, "Ge155": 2.45, "O158": -1.23}, "gap_eV": {"r²SCAN+rVV10": 4.63, "HSE06-D3(BJ)": 5.44}, "dipole_e_Å": 0.97}, {"state": "saddle 2", "is": "a saddle", "energy_eV": -1.29, "lengths_Å": {"H144–O158": 1.01, "Ge155–O128": 1.75, "O124–H144": 1.58, "Ge155–O158": 2.49, "H151–O124": 0.98, "O128–H151": 2.25}, "angles_deg": {"O124–H144–O158": 163, "Ge155–O158–H144": 99, "O158–Ge155–O128": 99, "H151–O128–Ge155": 100}, "stiff_vibrations_per_cm": [1379, 1486, 1518, 2962, 3012, 3068, 3497], "bonded_neighbours_Å": {"O124": "H151 0.98, Al110 1.84, Al103 1.94", "O128": "Ge155 1.75, Al109 1.86, Al100 2.06", "H144": "O158 1.01", "H151": "O124 0.98", "Ge155": "O128 1.75, O166 1.80, O174 1.80, O182 1.80", "O158": "H144 1.01, C157 1.43"}, "bader_charges_e": {"O124": -1.5, "O128": -1.43, "H144": 0.68, "H151": 0.68, "Ge155": 2.43, "O158": -1.24}, "gap_eV": {"r²SCAN+rVV10": 4.55, "HSE06-D3(BJ)": 5.43}, "dipole_e_Å": 0.99}, {"state": "the path's end", "is": "a minimum", "energy_eV": -1.62, "lengths_Å": {"H144–O158": 0.99, "Ge155–O128": 1.73, "O124–H144": 1.72, "Ge155–O158": 4.29, "H151–O124": 0.98, "O128–H151": 2.24}, "stiff_vibrations_per_cm": [1368, 1464, 1473, 2929, 3055, 3245, 3552], "bonded_neighbours_Å": {"O124": "H151 0.98, Al110 1.84, Al103 1.94", "O128": "Ge155 1.73, Al109 1.85, Al100 2.03", "H144": "O158 0.99", "H151": "O124 0.98", "Ge155": "O128 1.73, O174 1.77, O166 1.77, O182 1.77", "O158": "H144 0.99, C157 1.42"}, "bader_charges_e": {"O124": -1.5, "O128": -1.42, "H144": 0.68, "H151": 0.67, "Ge155": 2.44, "O158": -1.24}, "gap_eV": {"r²SCAN+rVV10": 4.84, "HSE06-D3(BJ)": 5.54}, "dipole_e_Å": 0.94}, {"state": "the surface after the step", "is": "a minimum", "lengths_Å": {"Ge155–O128": 1.73, "H151–O124": 0.97, "O128–H151": 2.27}, "stiff_vibrations_per_cm": [3607], "bonded_neighbours_Å": {"O124": "H151 0.97, Al110 1.82, Al103 1.91", "O128": "Ge155 1.73, Al109 1.85, Al100 2.03", "H151": "O124 0.97", "Ge155": "O128 1.73, O174 1.77, O166 1.77, O182 1.78"}, "bader_charges_e": {"O124": -1.51, "O128": -1.42, "H151": 0.67, "Ge155": 2.44}, "gap_eV": {"r²SCAN+rVV10": 4.78, "HSE06-D3(BJ)": 5.43}, "band_edges_from_the_vacuum_eV": {"r²SCAN+rVV10": {"highest_filled": -5.33, "lowest_empty": -0.56}, "HSE06-D3(BJ)": {"highest_filled": -6.11, "lowest_empty": -0.68}}, "dipole_e_Å": 1.02}, {"state": "the leaving gas", "is": "a molecule of C₂H₆O", "lengths_Å": {"H144–O158": 0.96}, "stiff_vibrations_per_cm": [1429, 1511, 2962, 2993, 3806], "bonded_neighbours_Å": {"H144": "O158 0.96", "O158": "H144 0.96, C157 1.43"}, "bader_charges_e": {"H144": 0.61, "O158": -1.18}, "homo_lumo_gap_eV": {"r²SCAN+rVV10": 6.29, "HSE06-D3(BJ)": 6.94}}]}, "structures": {"about": "Positions in Å of the reacting groups and the atoms that hold them, with the vacuum along +z. The slab is periodic in its plane, so two bonded atoms may be printed a cell apart. The minima and saddles are r²SCAN+rVV10's.", "the path's start": "Al100 1.71 5.22 11.30; Al103 5.40 8.29 11.40; Al109 3.62 3.08 11.71; Al110 2.68 7.78 11.73; O124 4.23 7.32 12.56; O128 3.40 4.62 12.88; H144 4.30 7.48 13.50; H151 4.19 5.19 12.66; Ge155 3.40 4.58 14.78; C156 5.03 8.11 16.17; C157 5.13 6.66 15.76; O158 3.82 6.20 15.46; H159 4.56 8.71 15.38; H160 4.42 8.22 17.07; H161 6.03 8.52 16.37; H162 5.79 6.56 14.89; H163 5.58 6.07 16.57; C164 7.20 3.50 15.99; C165 5.69 3.37 15.99; O166 5.17 4.00 14.82; H167 7.63 2.98 16.84; H168 7.50 4.55 16.04; H169 7.61 3.08 15.06; H170 5.39 2.31 16.00; H171 5.26 3.83 16.89; C172 1.74 1.03 16.06; C173 1.64 2.50 15.68; O174 2.96 2.97 15.46; H175 2.26 0.91 17.02; H176 2.31 0.48 15.31; H177 0.74 0.59 16.14; H178 1.03 2.61 14.78; H179 1.15 3.06 16.49; C180 -0.45 5.54 15.92; C181 1.05 5.73 15.96; O182 1.63 5.18 14.78; H183 -0.86 5.98 15.01; H184 -0.92 6.01 16.79; H185 -0.71 4.48 15.92; H186 1.31 6.79 16.03; H187 1.48 5.25 16.85", "saddle 1": "Al100 1.71 5.21 11.35; Al103 5.42 8.28 11.34; Al109 3.61 3.17 11.73; Al110 2.63 7.78 11.70; O124 4.14 7.10 12.59; O128 3.34 4.76 12.80; H144 4.16 7.28 13.55; H151 3.91 5.89 12.60; Ge155 3.36 4.68 14.65; C156 5.09 8.14 16.17; C157 5.15 6.69 15.72; O158 3.85 6.33 15.25; H159 4.72 8.78 15.36; H160 4.40 8.26 17.01; H161 6.08 8.49 16.47; H162 5.90 6.58 14.92; H163 5.46 6.05 16.56; C164 7.09 3.47 16.01; C165 5.58 3.37 15.96; O166 5.12 4.06 14.79; H167 7.48 2.91 16.87; H168 7.41 4.51 16.11; H169 7.52 3.07 15.09; H170 5.26 2.32 15.92; H171 5.13 3.81 16.86; C172 1.65 1.18 16.06; C173 1.56 2.63 15.61; O174 2.88 3.08 15.35; H175 2.17 1.10 17.01; H176 2.21 0.59 15.33; H177 0.65 0.75 16.16; H178 0.94 2.71 14.71; H179 1.08 3.23 16.39; C180 -0.39 5.85 16.00; C181 1.12 5.90 15.99; O182 1.60 5.34 14.77; H183 -0.79 6.37 15.13; H184 -0.78 6.32 16.91; H185 -0.75 4.82 15.97; H186 1.48 6.94 16.08; H187 1.53 5.35 16.85", "saddle 2": "Al100 1.76 5.19 11.41; Al103 5.40 8.31 11.37; Al109 3.58 3.11 11.72; Al110 2.69 7.78 11.71; O124 4.25 7.32 12.57; O128 3.18 4.59 12.77; H144 3.98 7.16 14.11; H151 4.50 6.38 12.48; Ge155 3.20 4.48 14.52; C156 5.15 8.56 16.19; C157 5.18 7.14 15.65; O158 3.93 6.80 15.05; H159 4.91 9.27 15.39; H160 4.38 8.67 16.96; H161 6.12 8.83 16.62; H162 5.99 7.02 14.92; H163 5.35 6.43 16.47; C164 6.90 3.72 16.14; C165 5.39 3.66 16.15; O166 4.94 4.29 14.94; H167 7.30 3.22 17.03; H168 7.25 4.76 16.14; H169 7.30 3.23 15.25; H170 5.03 2.63 16.18; H171 4.98 4.19 17.02; C172 1.46 1.07 16.04; C173 1.43 2.48 15.50; O174 2.77 2.90 15.27; H175 1.96 1.03 17.01; H176 2.03 0.41 15.37; H177 0.45 0.67 16.14; H178 0.85 2.52 14.57; H179 0.94 3.15 16.23; C180 -0.07 6.13 16.35; C181 1.41 5.82 16.28; O182 1.70 5.39 14.96; H183 -0.33 6.89 15.61; H184 -0.34 6.50 17.34; H185 -0.66 5.24 16.14; H186 2.01 6.71 16.50; H187 1.68 5.04 17.01", "the path's end": "Al100 1.76 5.19 11.40; Al103 5.40 8.31 11.40; Al109 3.58 3.10 11.70; Al110 2.70 7.78 11.72; O124 4.24 7.33 12.61; O128 3.18 4.58 12.72; H144 4.61 7.87 14.20; H151 4.49 6.39 12.56; Ge155 3.19 4.45 14.44; C156 7.09 8.67 15.92; C157 5.99 7.68 15.60; O158 4.88 8.35 15.02; H159 7.47 9.11 15.00; H160 6.70 9.47 16.56; H161 7.92 8.18 16.44; H162 6.37 6.92 14.90; H163 5.67 7.16 16.52; C164 6.82 4.02 16.19; C165 5.31 4.14 16.25; O166 4.86 4.64 14.98; H167 7.20 3.61 17.13; H168 7.28 5.00 16.04; H169 7.12 3.37 15.37; H170 4.85 3.17 16.45; H171 5.01 4.84 17.04; C172 1.37 1.51 16.55; C173 1.37 2.67 15.59; O174 2.73 2.92 15.21; H175 1.94 1.75 17.45; H176 1.81 0.63 16.09; H177 0.34 1.26 16.84; H178 0.78 2.43 14.69; H179 0.93 3.57 16.05; C180 1.64 7.82 16.06; C181 2.36 6.50 16.20; O182 2.09 5.71 15.02; H183 2.03 8.36 15.19; H184 1.81 8.43 16.95; H185 0.57 7.65 15.94; H186 3.44 6.67 16.29; H187 2.02 5.94 17.08"}, "run_times": ["search for the step's paths with the learned potential PET-MAD and D3(BJ) (187 atoms): 20,615 s on 16 vCPUs (AMD EPYC).", "first guesses at the step's saddles with the learned potential PET-MAD and D3(BJ) (187 atoms): 1,049 s on 16 vCPUs (AMD EPYC).", "searches for saddles and their ends with a learned potential, and not DFT, 3 runs (187 atoms): 64 to 494 s each on one shared H100.", "turning groups about their bonds, with no energies: 7 s on 4 vCPUs (AMD EPYC).", "relaxations with a learned potential, and not DFT, 2 runs (178 to 187 atoms): 42 to 62 s each on one shared H100.", "checks of the proposed structures with the learned potential PET-MAD and D3(BJ), 2 runs (187 atoms): 55 to 1,292 s each on 8 vCPUs (AMD EPYC).", "r²SCAN+rVV10 relaxation in VASP, with the learned potential PET-MAD choosing the steps, 10 runs (154 to 187 atoms): 507 to 1,109 s each on 32 vCPUs (AMD EPYC, Intel Xeon).", "r²SCAN+rVV10 single point in VASP, after a rough start in RPBE, 16 runs (154 to 187 atoms): 337 to 984 s each on 32 vCPUs (AMD EPYC, Intel Xeon).", "r²SCAN+rVV10 relaxation of a molecule in VASP, with the learned potential PET-MAD choosing the steps, 3 runs (9 to 33 atoms): 115 to 456 s each on 8 vCPUs (AMD EPYC, Intel Xeon).", "r²SCAN+rVV10 single point of a molecule in VASP, after a rough start in RPBE, 3 runs (9 to 33 atoms): 102 to 713 s each on 8 vCPUs (AMD EPYC, Intel Xeon).", "r²SCAN+rVV10 search for saddles and their ends in VASP, with the learned potential PET-MAD choosing the steps (187 atoms): 13,872 s on 32 vCPUs (AMD EPYC).", "search for the lowest product with the learned potential PET-MAD and D3(BJ) (187 atoms): 596 s on 16 vCPUs (Intel Xeon).", "relaxations with the learned potential PET-MAD and D3(BJ) (178 atoms): 256 s on 16 vCPUs (Intel Xeon).", "rev-vdW-DF2 single point in VASP, after a rough start in RPBE, 8 runs (154 to 187 atoms): 261 to 557 s each on 16 vCPUs (AMD EPYC, Intel Xeon).", "RPBE single point in VASP, after a rough start in RPBE, 8 runs (154 to 187 atoms): 250 to 496 s each on 16 vCPUs (AMD EPYC, Intel Xeon).", "HSE06-D3(BJ) single point in VASP, after a rough start in RPBE, 8 runs (154 to 187 atoms): 587 to 1,724 s each on 32 vCPUs (AMD EPYC, Intel Xeon).", "rev-vdW-DF2 single point of a molecule in VASP, after a rough start in RPBE, 2 runs (9 to 33 atoms): 49 to 195 s each on 8 vCPUs (AMD EPYC, Intel Xeon).", "RPBE single point of a molecule in VASP, after a rough start in RPBE, 2 runs (9 to 33 atoms): 28 to 118 s each on 8 vCPUs (AMD EPYC, Intel Xeon).", "HSE06-D3(BJ) single point of a molecule in VASP, after a rough start in RPBE, 2 runs (9 to 33 atoms): 37 to 156 s each on 8 vCPUs (AMD EPYC).", "r²SCAN+rVV10 force constants by finite differences in VASP, 7 runs (154 to 187 atoms): 5,408 to 16,966 s each on 32 vCPUs (AMD EPYC, Intel Xeon).", "r²SCAN+rVV10 force constants by finite differences in VASP, 2 runs (9 to 33 atoms): 1,113 to 6,622 s each on 8 vCPUs (AMD EPYC, Intel Xeon)."]}